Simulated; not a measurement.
{"formula": "AuScSnTe3", "space_group": "Cmcm", "property": "optical response and colour of a metal", "method": {"name": "r²SCAN+rVV10", "program": "dft", "known_error": "In our tests on 21 metals, its reflectance near 633 nm missed the measured one by 4 percentage points in the median, but by 19 to 28 in copper, TiN and AuAl₂, and in an earlier test by 38 in VN."}, "notes": ["The spectrum is that of independent particles, without local fields or spin–orbit coupling. The free electrons' damping isn't calculated, but taken as 0.1 eV. The transitions between bands are smeared by 0.1 eV, and their lifetimes, which would smooth peaks and dips, are left out.", "A reflectance is a flat surface's at normal incidence, and the colour is that of its mirror reflection in daylight. They and ε are means over polarisations. The film is free-standing and has that mean ε, and the sunlight is AM1.5G. The sphere is far smaller than the wavelength, and a value for a range is a mean over photon energy.", "Local fields would change ε most for light polarised perpendicular to its layers."], "caution": "Some of these results are doubtful; see the notes after them.", "structure": {"cell": {"a": 4.131, "b": 14.685, "c": 11.037}, "sites": [["Au", "4c", 0, 0.4574, 0.25], ["Sc", "4a", 0, 0, 0], ["Sn", "4c", 0, 0.8055, 0.25], ["Te", "4c", 0, 0.0834, 0.25], ["Te", "8f", 0, 0.3586, 0.0381]], "relaxed_in": "r²SCAN+rVV10", "starting_structure": "a calculated one from the Open Quantum Materials Database"}, "values": {"unscreened_plasma_energy_of_free_electrons_eV": null, "polarisation_of_plasmon_and_onset": "none, as they are those of the mean ε", "lowest_plasmon_eV": null, "interband_onset_eV": 0.56, "reflectance_percent": {"450 nm": 51, "550 nm": 52, "633 nm": 51, "650 nm": 51}, "permittivity_at_633_nm": {"ε1": 20, "ε2": 23}, "interband_ε2": {"0.5 eV": 0.59, "0.75 eV": 2.0, "1 eV": 4.9, "1.25 eV": 7.8, "1.5 eV": 11, "2 eV": 24, "3 eV": 17, "5 eV": 7.0}, "colour_CIELAB": {"L*": 77, "a*": 0, "b*": 1, "C*": 1}, "sunlight_absorbed_by_an_opaque_piece_percent": 53, "daylight_through_a_10_nm_film_percent": 18, "width_of_hyperbolic_range_eV": 0.0, "absorption_of_a_small_sphere_in_water_um2_per_um3": {"400 to 700 nm": 9.7, "700 to 1350 nm": 1.7}, "mean_interband_ε2_from_800_to_2500_nm": 5.3}, "ground_state": {"method": "r²SCAN+rVV10", "program": "dft", "energy_above_hull_meV_per_atom": 88, "magnetic_order": "none"}, "notes_on_the_results": {"notes": ["In this method it is a semimetal, whose few free carriers depend on how the Fermi level is smeared. Their plasma energy comes out about 1.2 eV (1.5 along a, 1.2 along b and 0.9 along c), which is too rough to count as a value, and the plasmon gets none either.", "Up to 8 eV, the mean ε₂ of the transitions between bands has a local peak of 25 at 2.1 eV. It first reaches 1 at 0.56 eV.", "At 633 nm, depending on the polarisation, it reflects 54% along a, 47% along b and 53% along c, a contrast of 7 points.", "The absorption of a small sphere of it in water has no strong, clear peak between 0.5 and 5 eV, but rises to 73 μm² per μm³ by 5 eV. The sphere's plasmon needs ε₁ near −3.5 and a small ε₂.", "From 5.48 eV to 6.92 eV, ε₁ is negative for one polarisation and positive for another, and that is the widest of several such stretches. But to count as hyperbolic it has to be larger in size than ε₂ in both, and no such range is 0.05 eV wide. Within that stretch it comes nearest at 6.16 eV, where ε is −2.1 + 5.7i along a, 2.3 + 6.2i along b and −1.1 + 4.4i along c."]}, "run_times": {"this_property": ["r²SCAN+rVV10 single point with independent-particle optics (12 atoms, 180 k-points, 90-point k-mesh for the optics, 195 bands, k·p interpolation between the k-points): 56 s on 16 vCPUs (AMD EPYC)."]}}